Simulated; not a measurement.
{"formula": "FeGe", "space_group": "P2_13", "property": "sound speeds, the Debye temperature, and rough estimates of the thermal conductivity", "method": {"name": "Christoffel's equation for sound, starting from the crystal as relaxed in BLYP", "program": "dft", "run_in": "BLYP", "by_quantity": ["Debye temperature, longitudinal speed of sound, transverse speed of sound: BLYP, from the elastic constants"], "in_general": "The elastic constants, from strained cells in the ground state's own method, give the speeds and the Debye temperature. Cahill's model gives the conductivity of a glass, and Slack's formula a rough one for the crystal, with no scattering calculated and the anharmonicity guessed from Poisson's ratio. In our test on 51 measured crystals, with r²SCAN's elastic constants, Slack's was typically off by a factor of 2.6, either way. The ground state's own program gives the stresses. Our own scripts fit the elastic constants to them, and apply the published formulas."}, "structure": {"cell": {"a": 4.772}, "sites": [["Fe", "4a", 0.1228, 0.1228, 0.1228], ["Ge", "4a", 0.4114, 0.4114, 0.4114]], "relaxed_in": "BLYP", "starting_structure": "a measured one from the Crystallography Open Database"}, "values": {"longitudinal_sound_speed_of_a_polycrystal_in_km/s": 4.83, "shear_sound_speed_of_a_polycrystal_in_km/s": 2.62, "Debye_mean_of_the_sound_speeds_in_km/s": 2.9, "highest_sound_speed_in_any_direction_in_km/s": 5.16, "lowest_sound_speed_in_any_direction_in_km/s": 2.08, "acoustic_impedance_of_a_polycrystal_in_MRayl": 37.9, "Debye_temperature_from_the_elastic_constants_in_K": 362, "least_lattice_thermal_conductivity_at_300_K_by_Cahill's_model_in_W/(m_K)": 0.89, "lattice_thermal_conductivity_at_300_K_by_Slack's_formula_in_W/(m_K)": null}, "notes_on_the_results": {"notes": ["Sound, from the elastic constants by the DFT code's BLYP: in a polycrystal 4.83 km/s lengthwise and 2.62 in shear, from a bulk modulus of 111 GPa, a shear modulus of 54.1 GPa and a density of 7.85 g/cm³. Its acoustic impedance is 37.9 MRayl.", "The three waves' speeds in km/s are 4.46, 3.07 and 3.07 along a. Over all directions they range from 2.08 to 5.16.", "Debye temperature: 362 K, from a mean speed of 2.90 km/s, which is over the single crystal's directions and weights the slowest waves most.", "Cahill's model gives 0.89 W/(m K) at 300 K for the conductivity that its lattice would have as a glass, which is roughly the least that it could have.", "In BLYP it is a metal, whose electrons carry and scatter heat, so Slack's estimate is left out."]}, "run_times": {"this_calculation": ["BLYP relaxation in a fixed cell for the elastic constants, 3 runs (8 atoms, 14×14×14 k-mesh, spin-polarised): from 43 s (3 steps) to 13 min (5 steps) on 16 vCPUs, summing to 21 min."]}}